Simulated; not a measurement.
{"material": "amorphous SiO₂/largely crystalline HfO₂ with an oxide layer of 75% Ce and 25% Sc", "family": "dipole layers between amorphous silica and largely crystalline hafnia", "design": {"dopant": "Ce", "codopant": "Sc", "share": 25}, "added_cations_1e14_per_cm2": {"Ce": 5.44, "Sc": 1.81}, "method": "Learned potentials made this structure. NEP89 quenched the two films, and PET-MAD relaxed them, and then, with every mass set to 25 u, melted the middle of the stack at 5000 K, held it at 3200 K for 4.5 ps, cooled it to 1400 K in 9 ps and then to 100 K, and relaxed it. r²SCAN at 500 eV (PAW, Γ point, dipole correction) then relaxed it for up to 12 steps, towards 0.12 eV/Å. Atoms tagged 0 stayed where the potentials put them, and those tagged 2 moved as one body. The undoped stacks' and crystalline oxides' values were calculated beforehand in the DFT code, with the same PAW files. A threshold shift is the vacuum step of a blank, which is the same stack with a layer of HfO₂, less this stack's.", "check_against_measurements": "This method missed its check: for six elements, differences between mean shifts were 0.32 V off, where 0.25 was allowed and predicting no change gives 0.44. That supports a large change's direction, and not its size. The other quantities are unchecked. No measured shift was compared for Ce. Measured with Sc alone, in other stacks: −0.05 V for a whole film of its oxide, with fixed charge taken out (Adachi et al., ECS Transactions 11(4), 157, 2007).", "limits": "There is no silicon channel, gate metal or fixed charge, and the layer was put at the interface by hand. The potentials have no explicit long-range electrostatics. PET-MAD's energies favour large dipoles more than r²SCAN's do, so it probably exaggerates differences between layers. The slab's free faces can set its gap. The melt's height is fixed by an assumed volume for each oxide, which the added thickness mostly repeats.", "note": "This is one small glass. Its step scatters from glass to glass by 0.6 to 1.2 V, depending on the layer, so only the mean of many is a prediction. A state's shares are as the DFT code divides it among the atoms, and another division would give other shares.", "zero_of_the_shifts": "The blank only adds HfO₂ to HfO₂, which should shift nothing, yet its vacuum step lies 0.26 ± 0.05 V from that of the stack with no layer, for an unknown cause. So the zero of these shifts is unsure by about that much, and those from the blank were mostly more negative than the measured ones.", "threshold_shift_of_all_cells_V": {"mean": -0.376, "standard_error": 0.057, "cells": 125, "mean_from_the_stack_with_no_layer": -0.111}, "r2SCAN": {"vacuum_step_hafnia_less_silica_eV": -0.436, "slab_gap_eV": 0.685, "highest_filled_state_shares": {"Si": 0.0, "O": 0.96, "Hf": 0.04, "Ce": 0.0, "Sc": 0.0}, "lowest_empty_state_shares": {"Si": 0.0, "O": 0.03, "Hf": 0.0, "Ce": 0.97, "Sc": 0.0}, "threshold_shift_V": -1.342, "largest_force_left_eV_per_angstrom": 0.494, "dopants": {"Ce": {"effective_coordination_number": 4.57, "oxygen_bond_angstrom": 2.202, "share_of_its_oxygens_on_Si": 0.46, "share_of_its_oxygens_on_Hf": 0.54}, "Sc": {"effective_coordination_number": 4.7, "oxygen_bond_angstrom": 2.066, "share_of_its_oxygens_on_Si": 0.4, "share_of_its_oxygens_on_Hf": 0.5}}, "Si_O_Si_bridges": 40, "oxygens_on_one_Si": 16, "O_O_bonds": 0}, "structure_from_the_learned_potentials": {"cell_angstrom": [10.5, 10.5, 29.0], "elements": "Si O O Si O O O O O O O O O O Si O O O O Si O Si O Si O O O Si O O Si O Si Si O O O O O Si O O Si Si Si Si Si O O O O O O Si Si O O O Si Si Si Si O O O O O O Si Si O O O O O Hf O O Hf Hf O O O Hf Hf O Hf O Hf O O Hf O O O O O O O O O O Hf Hf O Hf O Hf Hf Hf O O Hf O O O O O O O O Hf O O O O O O Hf O O Hf O Hf Hf O Hf O Hf Hf Hf O O O O O Ce Sc O Ce O Ce O O O O O O O Ce O Sc Ce O O O Ce", "tags": "01100000110010110111111101010010011001101110101111100110110000110000011012222112121222122211122222122121112111112111221112112121122211112221212211111111111111111111111", "positions_angstrom": [[5.218, 5.362, 7.79], [1.687, 0.102, 14.751], [8.44, 3.732, 9.166], [4.324, 3.213, 5.901], [1.137, 1.319, 5.716], [6.629, 0.207, 5.919], [0.399, 10.289, 7.871], [4.559, 6.758, 7.231], [3.15, 4.288, 9.59], [3.831, 10.415, 13.39], [2.836, 3.386, 5.259], [2.194, 7.564, 6.446], [0.681, 8.137, 9.885], [7.838, 1.337, 8.036], [1.822, 3.477, 9.117], [9.286, 6.196, 9.789], [4.456, 1.588, 6.029], [9.046, 9.405, 9.507], [6.784, 6.737, 11.415], [8.407, 5.129, 16.887], [5.702, 5.75, 9.261], [4.524, 9.657, 9.248], [3.815, 10.345, 10.482], [6.349, 2.754, 11.703], [0.028, 6.51, 5.298], [0.738, 6.109, 11.636], [10.154, 7.907, 7.452], [10.311, 7.022, 10.754], [5.563, 3.87, 5.024], [4.366, 4.037, 7.323], [0.384, 1.823, 11.146], [4.326, 9.26, 6.078], [7.028, 4.199, 5.726], [9.548, 4.888, 8.892], [6.318, 10.498, 14.303], [3.38, 8.829, 8.443], [7.637, 2.713, 5.935], [5.507, 8.428, 9.853], [5.467, 1.7, 12.515], [1.472, 2.885, 5.995], [4.185, 6.27, 11.138], [7.142, 8.666, 16.01], [6.423, 8.904, 14.621], [0.607, 7.782, 6.128], [3.921, 4.607, 11.006], [0.201, 0.11, 6.249], [7.9, 7.088, 12.527], [5.349, 3.838, 11.056], [0.733, 0.289, 11.561], [9.182, 0.206, 13.297], [4.986, 8.14, 14.576], [1.792, 2.91, 7.587], [9.182, 0.542, 5.938], [5.535, 6.888, 10.413], [8.208, 2.154, 9.384], [9.522, 5.233, 7.348], [7.034, 1.848, 10.477], [1.601, 2.289, 10.187], [10.381, 8.952, 8.684], [7.81, 1.194, 6.434], [5.103, 0.162, 6.471], [3.623, 8.076, 7.017], [0.536, 4.428, 9.267], [9.534, 1.581, 10.161], [5.194, 0.178, 8.078], [0.514, 9.245, 5.414], [6.644, 5.122, 7.021], [0.252, 3.848, 5.522], [9.777, 5.136, 5.76], [5.04, 0.891, 13.831], [2.997, 4.252, 12.246], [8.309, 4.967, 5.039], [7.572, 1.641, 19.2], [5.359, 8.458, 22.151], [5.36, 5.739, 21.966], [1.863, 6.993, 23.548], [1.862, 5.74, 21.966], [3.632, 4.554, 20.282], [8.879, 0.075, 19.814], [5.357, 1.738, 23.54], [0.033, 4.407, 20.354], [3.608, 0.445, 23.904], [1.841, 4.494, 18.291], [7.108, 9.576, 22.437], [0.11, 4.33, 22.454], [1.857, 3.213, 22.158], [1.802, 0.522, 19.73], [7.106, 2.885, 23.974], [8.856, 1.738, 23.542], [8.859, 3.216, 22.161], [1.741, 9.475, 18.364], [3.636, 8.74, 18.337], [7.096, 4.344, 20.32], [7.108, 8.14, 23.97], [1.853, 0.489, 21.953], [8.863, 5.744, 21.972], [8.856, 0.491, 21.953], [1.861, 8.46, 22.15], [8.71, 9.129, 18.419], [0.107, 2.884, 23.975], [5.358, 0.487, 21.952], [8.557, 1.885, 15.544], [3.609, 4.328, 22.446], [10.209, 0.659, 14.995], [0.382, 6.948, 18.998], [3.523, 3.258, 18.533], [3.611, 8.141, 23.969], [6.91, 8.299, 18.031], [5.509, 5.566, 19.841], [1.753, 5.774, 19.809], [0.782, 2.279, 15.747], [3.632, 9.839, 20.15], [5.36, 6.992, 23.549], [3.58, 10.015, 16.484], [4.924, 7.476, 17.258], [5.222, 1.975, 18.027], [7.106, 0.443, 23.909], [3.612, 5.696, 23.921], [5.484, 9.778, 18.345], [0.18, 9.816, 20.385], [8.509, 3.854, 17.928], [3.61, 9.576, 22.433], [6.291, 7.285, 19.623], [10.432, 2.756, 12.371], [7.11, 5.696, 23.927], [10.203, 1.702, 19.576], [8.86, 8.462, 22.159], [1.92, 7.693, 15.997], [8.951, 3.31, 19.786], [5.36, 3.212, 22.155], [0.117, 5.697, 23.93], [1.856, 1.738, 23.541], [9.966, 9.623, 16.09], [2.763, 1.397, 16.056], [3.035, 8.904, 14.891], [5.082, 4.677, 18.038], [0.111, 9.578, 22.435], [0.104, 0.443, 23.91], [8.862, 6.995, 23.555], [5.403, 0.702, 19.769], [7.109, 4.33, 22.452], [2.265, 1.57, 18.016], [3.607, 2.886, 23.97], [0.114, 8.141, 23.968], [3.641, 1.839, 20.052], [9.214, 7.796, 11.755], [6.938, 2.246, 16.814], [1.225, 4.169, 16.311], [0.78, 4.744, 14.36], [2.159, 5.945, 13.274], [2.323, 8.246, 13.014], [5.257, 5.854, 16.055], [7.534, 3.332, 12.612], [3.255, 7.034, 19.347], [7.385, 4.429, 15.751], [7.033, 9.926, 20.403], [3.724, 5.676, 14.777], [7.343, 8.386, 13.324], [4.635, 1.785, 15.101], [9.201, 3.911, 13.845], [9.914, 5.452, 16.442], [2.536, 9.912, 11.923], [8.674, 10.114, 11.501], [8.439, 5.878, 13.382], [7.559, 6.388, 17.401], [3.122, 3.393, 16.433], [0.136, 8.071, 17.336]]}, "structure_after_r2SCAN": {"cell_angstrom": [10.5, 10.5, 29.0], "elements": "Si O O Si O O O O O O O O O O Si O O O O Si O Si O Si O O O Si O O Si O Si Si O O O O O Si O O Si Si Si Si Si O O O O O O Si Si O O O Si Si Si Si O O O O O O Si Si O O O O O Hf O O Hf Hf O O O Hf Hf O Hf O Hf O O Hf O O O O O O O O O O Hf Hf O Hf O Hf Hf Hf O O Hf O O O O O O O O Hf O O O O O O Hf O O Hf O Hf Hf O Hf O Hf Hf Hf O O O O O Ce Sc O Ce O Ce O O O O O O O Ce O Sc Ce O O O Ce", "tags": "01100000110010110111111101010010011001101110101111100110110000110000011012222112121222122211122222122121112111112111221112112121122211112221212211111111111111111111111", "positions_angstrom": [[5.218, 5.362, 7.79], [1.628, 0.185, 14.648], [8.348, 3.736, 9.135], [4.324, 3.213, 5.901], [1.137, 1.319, 5.716], [6.629, 0.207, 5.919], [0.399, 10.289, 7.871], [4.559, 6.758, 7.231], [3.087, 4.326, 9.588], [3.836, 10.69, 13.442], [2.836, 3.386, 5.259], [2.194, 7.564, 6.446], [0.664, 8.112, 9.857], [7.838, 1.337, 8.036], [1.789, 3.462, 9.126], [9.228, 6.194, 9.745], [4.456, 1.588, 6.029], [9.048, 9.42, 9.52], [6.796, 6.694, 11.353], [8.234, 5.106, 16.718], [5.697, 5.74, 9.252], [4.529, 9.658, 9.241], [3.87, 10.38, 10.487], [6.451, 2.833, 11.65], [0.028, 6.51, 5.298], [0.683, 6.058, 11.524], [10.154, 7.907, 7.452], [10.258, 7.017, 10.691], [5.563, 3.87, 5.024], [4.366, 4.037, 7.323], [0.384, 1.81, 11.134], [4.326, 9.26, 6.078], [7.028, 4.199, 5.726], [9.488, 4.861, 8.883], [6.321, 10.477, 14.322], [3.38, 8.829, 8.443], [7.637, 2.713, 5.935], [5.497, 8.418, 9.837], [5.687, 1.853, 12.651], [1.472, 2.885, 5.995], [4.197, 6.24, 11.123], [7.095, 8.528, 15.824], [6.323, 8.861, 14.487], [0.607, 7.782, 6.128], [3.946, 4.565, 10.969], [0.201, 0.11, 6.249], [7.844, 7.142, 12.484], [5.339, 3.75, 10.912], [0.668, 0.232, 11.459], [9.237, -0.008, 13.394], [4.859, 8.158, 14.401], [1.792, 2.91, 7.587], [9.182, 0.542, 5.938], [5.533, 6.884, 10.386], [8.205, 2.151, 9.375], [9.522, 5.233, 7.348], [7.079, 1.79, 10.498], [1.648, 2.281, 10.232], [10.381, 8.952, 8.684], [7.81, 1.194, 6.434], [5.103, 0.162, 6.471], [3.623, 8.076, 7.017], [0.442, 4.324, 9.297], [9.575, 1.636, 10.102], [5.194, 0.178, 8.078], [0.514, 9.245, 5.414], [6.644, 5.122, 7.021], [0.252, 3.848, 5.522], [9.777, 5.136, 5.76], [5.155, 1.008, 13.895], [3.114, 4.253, 12.285], [8.309, 4.967, 5.039], [7.714, 1.684, 18.741], [5.176, 8.515, 22.02], [5.177, 5.796, 21.835], [1.679, 7.051, 23.417], [1.678, 5.797, 21.835], [3.456, 4.59, 20.153], [8.732, 0.143, 19.691], [5.174, 1.795, 23.409], [-0.101, 4.501, 20.18], [3.424, 0.502, 23.773], [1.792, 4.607, 18.058], [6.925, 9.633, 22.306], [-0.074, 4.388, 22.323], [1.673, 3.27, 22.027], [1.569, 0.684, 19.618], [6.923, 2.942, 23.843], [8.673, 1.795, 23.411], [8.676, 3.274, 22.03], [1.667, 9.61, 18.274], [3.504, 8.752, 18.227], [6.938, 4.362, 20.186], [6.925, 8.197, 23.839], [1.669, 0.547, 21.822], [8.68, 5.801, 21.841], [8.673, 0.548, 21.822], [1.678, 8.517, 22.019], [8.481, 9.163, 18.333], [-0.076, 2.942, 23.844], [5.174, 0.544, 21.821], [8.577, 2.238, 15.241], [3.426, 4.385, 22.316], [10.239, 0.988, 14.935], [0.312, 6.988, 18.693], [3.411, 3.297, 18.474], [3.428, 8.199, 23.838], [6.764, 8.247, 17.845], [5.354, 5.633, 19.775], [1.59, 5.821, 19.635], [0.957, 2.564, 15.448], [3.505, 9.852, 20.038], [5.177, 7.049, 23.418], [3.53, 10.133, 16.381], [4.764, 7.435, 17.074], [5.156, 2.042, 18.106], [6.923, 0.501, 23.778], [3.429, 5.754, 23.79], [5.343, 9.74, 18.224], [0.003, 9.824, 20.202], [8.391, 3.918, 17.822], [3.427, 9.634, 22.302], [6.167, 7.319, 19.485], [10.433, 2.563, 12.471], [6.927, 5.754, 23.796], [10.173, 1.78, 19.594], [8.677, 8.52, 22.028], [1.705, 7.985, 15.974], [8.838, 3.399, 19.677], [5.176, 3.269, 22.024], [-0.066, 5.754, 23.799], [1.673, 1.795, 23.41], [9.938, 10.446, 16.48], [2.779, 1.527, 15.935], [2.935, 9.024, 14.854], [4.979, 4.72, 17.982], [-0.072, 9.635, 22.304], [-0.079, 0.5, 23.779], [8.679, 7.052, 23.424], [5.107, 0.63, 19.69], [6.926, 4.388, 22.321], [2.156, 1.683, 17.826], [3.424, 2.943, 23.839], [-0.069, 8.198, 23.837], [3.354, 1.87, 19.972], [9.199, 7.794, 11.724], [6.892, 2.264, 16.771], [1.468, 4.482, 15.989], [0.761, 4.963, 14.043], [2.211, 6.098, 13.037], [2.335, 8.41, 12.907], [4.908, 5.636, 16.058], [7.657, 3.604, 12.349], [3.156, 7.06, 19.247], [7.018, 4.422, 15.789], [6.861, 10.139, 20.276], [3.029, 5.796, 15.083], [7.224, 8.496, 13.12], [4.852, 1.885, 15.211], [9.24, 4.099, 13.826], [9.647, 5.12, 15.933], [2.588, 10.119, 11.952], [8.802, 10.147, 11.543], [8.29, 6.054, 13.514], [7.648, 6.451, 17.322], [3.282, 3.51, 16.329], [-0.004, 8.498, 17.335]]}, "run_times": ["melt and quench of 2 cells with the learned potential PET-MAD, 64 runs (167 atoms): 2,553 to 7,236 s each on 4 vCPUs (AMD EPYC, Intel Xeon).", "r²SCAN relaxation, 128 runs (167 atoms): 514 to 8,829 s each on 16 vCPUs (AMD EPYC, Intel Xeon).", "HSE06 single point, 4 runs (167 atoms): 463 to 1,348 s each on 16 vCPUs (AMD EPYC, Intel Xeon)."]}